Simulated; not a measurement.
{"formula": "Ge(TeO3)2", "space_group": "P2_1/c", "property": "effective masses", "method": {"name": "r²SCAN without spin–orbit coupling or phonons, as the bare bands' conductivity masses, averaged over each edge's carriers at 300 K", "program": "The DFT code and BoltzTraP2 26.3.1", "known_error": "In our tests against HSE06 with spin–orbit coupling, r²SCAN's mean masses were 8% off for the electrons of 12 semiconductors and 13% off for the holes of nine, which were mostly too light."}, "notes": ["A carrier's mass is the harmonic mean over directions.", "The distance to the next band is the least at one k-point, among the states within 0.1 eV of the edge.", "Spin–orbit coupling on its heavy atoms can change the masses markedly.", "Coordinates of k are in the reciprocal axes of the conventional cell.", "The remaining notes are on the crystal's structure and ground state.", "The gap in r²SCAN is typically 20 to 30% too narrow, by our tests."], "structure": {"cell": {"a": 5.248, "b": 7.131, "c": 8.951, "beta": 124.49}, "sites": [["Ge", "2a", 0, 0, 0], ["Te", "4e", 0.3001, 0.1566, 0.7804], ["O", "4e", 0.1867, 0.0877, 0.2384], ["O", "4e", 0.274, 0.7076, 0.588], ["O", "4e", 0.2884, 0.1475, 0.9888]], "relaxed_in": "r²SCAN", "starting_structure": "a measured one from the Crystallography Open Database"}, "values": {"electron_mass_mₑ": 1.7, "electron_masses_by_direction_mₑ": {"at 2° from c": 0.78, "at 2° from the normal to the bc plane": 2.8, "along b": 6.1}, "electron_density_of_states_mass_mₑ": 4.6, "effective_density_of_conduction_states_at_300_K_per_cm3": 2.5e+20, "conduction_bottom_at": "near k = (0.21, 0.03, −0.04)", "distance_to_the_next_conduction_band_eV": 0.0, "hole_mass_mₑ": 3.0, "hole_masses_by_direction_mₑ": {"at 10° from the normal to the ab plane": 2.1, "along b": 2.8, "at 10° from a": 5.7}, "hole_density_of_states_mass_mₑ": 4.2, "effective_density_of_valence_states_at_300_K_per_cm3": 2.2e+20, "valence_top_at": "near k = (0, 0.33, 0)", "distance_to_the_next_valence_band_eV": 0.0}, "ground_state": {"method": "r²SCAN", "program": "dft", "energy_above_hull_meV_per_atom": 0, "magnetic_order": "none"}, "run_times": {"this_property": ["r²SCAN single point with band energies, 6 runs (18 atoms, 36 k-points): from 5 s (bands at 63 k-points) to 40 s (bands at 263 k-points) on 16 vCPUs (AMD EPYC), summing to 1.8 min.", "r²SCAN single point with band energies (18 atoms, 36 k-points, bands at 2 k-points): 8 s on 4 vCPUs (AMD EPYC).", "BoltzTraP2, band interpolation and Boltzmann transport (18 atoms, 8 bands, 629 irreducible k-points): 33 s on 4 vCPUs (AMD EPYC).", "Together these used 32 vCPU-minutes."]}}